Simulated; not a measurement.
{"formula": "ErCu(TeO3)2Br", "space_group": "P2_1/c", "property": "magnetic ground state among collinear orders", "method": {"name": "r²SCAN", "program": "our DFT code", "known_error": "On insulators without a U in our tests, it told rightly whether a magnet has a net moment or is an antiferromagnet in 124 of 135, missed measured ordered moments by 0.4 μB on average, and gave an order to 9 of 22 that really have none. Its competing phases and elements may have used any of our builds. Put on one zero, their energies agreed within 0.13 meV per atom in nine of ten, but about one magnetic run in fifty ended in another state."}, "notes": ["The moments are spins alone, and a site's is that within a sphere whose radius is about 0.4 of its atom's shortest bond.", "A label such as O1 counts that element's sites, in the structure's order.", "Er is calculated as trivalent, with its 4f electrons held in the core, so their moment and levels are left out. Its PAW file is pslibrary's, regenerated with an added f projector that was set by agreement with VASP.", "It has no run with spin–orbit coupling, since our DFT code can't add it with our PAW files that hold 4f electrons in the core, and we run VASP with it for magnetic cells of at most 48 atoms, where this one has 88.", "The ground state leaves out spin–orbit coupling, which may narrow its gap."], "caution": "Some of these results are doubtful; see the notes after them.", "values": {"magnetic_order_without_4f_moments": "antiferromagnetic", "kind_of_order_is_decided_in_this_method": true, "net_moment_without_4f_moments_μB_per_formula_unit": 0.0, "site_moments_without_4f_moments_μB": {"Cu": [0.68, -0.68], "O1": [0.07, -0.07], "O2": [0.07, -0.07], "O5": [0.06, -0.06], "O6": [0.07, -0.07]}, "list_of_orders": [{"order": "the ground state's order (spins opposed in all of the Cu–Cu pairs at 4.67 Å and half at 7.95 Å)", "energy_meV_per_magnetic_atom": -6.1}, {"order": "spins opposed in all of the Cu–Cu pairs at 4.67 Å and all at 7.95 Å", "energy_meV_per_magnetic_atom": -6.0}, {"order": "spins opposed in all of the Cu–Cu pairs at 4.67 Å and none at 7.95 Å", "energy_meV_per_magnetic_atom": -6.0}, {"order": "spins opposed in half of the Cu–Cu pairs at 4.67 Å and all at 7.95 Å", "energy_meV_per_magnetic_atom": -6.0}, {"order": "parallel spins", "energy_meV_per_magnetic_atom": 0}]}, "structure": {"cell": {"a": 5.376, "b": 14.864, "c": 9.295, "beta": 97.69}, "sites": [["Er", "4e", 0.2473, 0.088, 0.483], ["Cu", "4e", 0.2377, 0.2336, 0.2023], ["Te", "4e", 0.2521, 0.6411, 0.7703], ["Te", "4e", 0.2617, 0.5992, 0.2783], ["Br", "4e", 0.2436, 0.1006, 0.9599], ["O", "4e", 0.0052, 0.1707, 0.6177], ["O", "4e", 0.0173, 0.6851, 0.1977], ["O", "4e", 0.1219, 0.5216, 0.1304], ["O", "4e", 0.3813, 0.5388, 0.8741], ["O", "4e", 0.4736, 0.1469, 0.313], ["O", "4e", 0.4919, 0.2078, 0.6142]], "relaxed_in": "r²SCAN", "starting_structure": "a measured one from the Crystallography Open Database"}, "ground_state": {"method": "r²SCAN", "program": "our DFT code", "energy_above_hull_meV_per_atom": 0}, "notes_on_the_results": {"notes": ["By their coarse meshes of k-points, the list's energies can be several meV off.", "Spins are opposed in all of the Cu–Cu pairs at 4.67 Å and in all at 5.38 Å.", "This is the lowest state found from 19 collinear starts. The list's distances and energies, per Cu, are from rougher runs with fewer k-points, on the structure relaxed from parallel spins. With the two compared states relaxed and with the full k-points, this state lies 6.1 meV per Cu below parallel spins. The list leaves out further states, from −5.9 up.", "Without a U, the gap in r²SCAN of a compound with moments on an open d shell can be several times too narrow."]}}